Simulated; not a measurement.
{"formula": "BaTe2", "space_group": "Pnma", "property": "Seebeck coefficient against doping and temperature", "of": {"carriers": "holes"}, "method": {"name": "Boltzmann equation at a constant relaxation time, on HSE06's bands with spin–orbit coupling, as our own script fitted them to its levels and r²SCAN's", "program": "The DFT code and BoltzTraP2 26.3.1", "known_error": "In our tests on 16 doped crystals with gaps under 1 eV in r²SCAN, it missed 66 measured coefficients by 20 μV/K in the median, and nine in ten by under 70. Our checks add no k-points between the lines that a note describes, so a value can occasionally be off by several times what they show, above all where many bands cross near an edge, as in a supercell."}, "notes": ["Each mass is that of one parabolic band with as many holes and the same conductivity or Seebeck coefficient. Those are of the holes alone, and count the undoped crystal's own among them.", "The values without an axis are for grains of all orientations side by side.", "While one sign of carrier conducts, the coefficient depends on how the relaxation time changes with energy, and not on its length. The second set of values has scattering in proportion to the density of states, which in doped crystals missed measurements by more, nearly always falling short, and sometimes had the wrong sign.", "The highest power factor is sought among the dopings of 10¹⁷ to 10²¹ per cm³ that give the coefficient the carriers' own sign, and leave the Fermi level within 0.5 eV of the gap.", "Doping only moves the Fermi level in the static crystal's bands, which is crude at 10²¹ per cm³. Phonon drag and polarons are left out, and whether the crystal can be so doped or so heated isn't calculated.", "The remaining notes are on the crystal's structure and ground state.", "Without spin–orbit coupling, a narrow gap in r²SCAN+rVV10 of a compound of Sb, Te, Hg or Tl can be too wide as well as too narrow.", "With spin–orbit coupling a gap in r²SCAN+rVV10 is usually too narrow, so it needn't be nearer the real one than the gap without."], "caution": "Some of these results are doubtful; see the notes after them.", "values": {"net_doping_per_cm3": [1e+18, 1e+19, 1e+20, 1e+21], "seebeck_coefficient_microvolt_per_K": {"300 K": [556, 359, 176, 39], "600 K": [621, 445, 251, 77], "900 K": [-25, 406, 293, 108]}, "seebeck_coefficient_with_scattering_by_density_of_states_microvolt_per_K": {"300 K": [484, 289, 117, 15], "600 K": [550, 387, 196, 39], "900 K": [-191, 305, 243, 65]}, "seebeck_coefficient_by_axis_microvolt_per_K": {"a": {"300 K": [581, 383, 191, 43], "600 K": [643, 458, 262, 83], "900 K": [200, 454, 300, 110]}, "b": {"300 K": [539, 342, 162, 44], "600 K": [599, 438, 245, 85], "900 K": [-189, 353, 295, 120]}, "c": {"300 K": [570, 373, 188, 28], "600 K": [642, 446, 250, 54], "900 K": [497, 468, 280, 80]}}, "conductivity_over_relaxation_time_1e18_per_ohm_m_s": {"300 K": [0.043, 0.43, 3.9, 24], "600 K": [0.032, 0.31, 3.0, 21], "900 K": [0.14, 0.27, 2.3, 17]}, "conductivity_over_relaxation_time_by_axis_1e18_per_ohm_m_s": {"a": {"300 K": [0.032, 0.32, 3.2, 22], "600 K": [0.028, 0.27, 2.6, 20], "900 K": [0.089, 0.23, 2.1, 16]}, "b": {"300 K": [0.07, 0.69, 5.9, 31], "600 K": [0.047, 0.46, 4.3, 28], "900 K": [0.27, 0.4, 3.3, 25]}, "c": {"300 K": [0.027, 0.27, 2.6, 18], "600 K": [0.022, 0.21, 2.1, 14], "900 K": [0.046, 0.17, 1.5, 11]}}, "undoped_seebeck_coefficient_microvolt_per_K": {"600 K": -175, "900 K": -141}, "undoped_seebeck_coefficient_with_scattering_by_density_of_states_microvolt_per_K": {"600 K": -351, "900 K": -276}, "undoped_seebeck_coefficient_by_axis_microvolt_per_K": {"a": {"600 K": 70, "900 K": 88}, "b": {"600 K": -367, "900 K": -285}, "c": {"600 K": 648, "900 K": 468}}, "undoped_conductivity_over_relaxation_time_1e18_per_ohm_m_s": {"600 K": 0.0076, "900 K": 0.14}, "undoped_conductivity_over_relaxation_time_by_axis_1e18_per_ohm_m_s": {"a": {"600 K": 0.0048, "900 K": 0.085}, "b": {"600 K": 0.016, "900 K": 0.3}, "c": {"600 K": 0.0022, "900 K": 0.039}}, "undoped_carriers_of_each_sign_per_cm3": {"600 K": 9.1e+16, "900 K": 2.1e+18}, "fermi_level_below_the_valence_band_top_eV": {"300 K": [-0.1, -0.04, 0.03, 0.17], "600 K": [-0.27, -0.15, -0.02, 0.15], "900 K": [-0.39, -0.28, -0.1, 0.13]}, "conductivity_mass_in_electron_masses": {"300 K": [0.65, 0.66, 0.72, 1.2], "600 K": [0.89, 0.9, 0.94, 1.4], "900 K": [1.2, 1.2, 1.2, 1.6]}, "seebeck_mass_in_electron_masses": {"300 K": [1.6, 1.6, 1.7, 1.3], "600 K": [1.6, 1.6, 1.6, 1.3], "900 K": [1.5, 1.5, 1.5, 1.3]}, "highest_power_factor_over_relaxation_time_1e10_W_per_m_K2_s": {"300 K": 12, "600 K": 22, "900 K": 27}, "doping_at_that_power_factor_per_cm3": {"300 K": 1e+20, "600 K": 3e+20, "900 K": 4e+20}, "seebeck_coefficient_at_that_power_factor_microvolt_per_K": {"300 K": 154, "600 K": 177, "900 K": 183}, "gap_of_these_bands_eV": 0.76}, "structure": {"cell": {"a": 8.28, "b": 4.543, "c": 11.625}, "sites": [["Ba", "4c", 0.1851, 0.25, 0.1484], ["Te", "4c", 0.1018, 0.25, 0.455], ["Te", "4c", 0.1359, 0.25, 0.8416]], "relaxed_in": "r²SCAN+rVV10", "starting_structure": "a calculated one from the Alexandria database"}, "ground_state": {"method": "r²SCAN+rVV10", "program": "dft", "energy_above_hull_meV_per_atom": 6, "magnetic_order": "none"}, "notes_on_the_results": {"notes": ["The bands are r²SCAN's, corrected by a fit to HSE06's own levels at 36 k-points. Near the edges the fit misses a point that is left out of it by about 4 meV, on average.", "The bands have a gap of 0.76 eV, against a gap of 0.59 eV in r²SCAN with spin–orbit coupling. HSE06 was made self-consistent on a thin k-mesh, which can widen a narrow gap by about 0.05 eV.", "Within 0.3 eV of their top, the valence bands have maxima at a point near k = (0, 0.14, 0) (2 valleys), at a point near k = (0.29, 0, 0) (2 valleys, 0.02 eV lower), at a point near k = (0, 0.3, 0) (2 valleys, 0.08 eV lower), at the zone-boundary point k = (0.5, 0, 0.5) (one valley, 0.16 eV lower) and further off at other points. Here k is in the reciprocal axes of the conventional cell. Valleys with a barrier of under 15 meV between them count as one. Where two bands cross, the interpolation can make the crossing look like a valley.", "The sums count the calculated bands' states within 1.2 eV of the band edges, with BoltzTraP2's limit on the Fermi function's argument (fd._FD_XMAX) set to 60. For the second set, our script finds the mean squared velocity at each energy in bins of 0.005 meV, on up to eight randomly shifted k-meshes.", "BoltzTraP2 interpolated the bands from 349 k-points that symmetry leaves distinct, and misses further points near the edges by about 3 meV. The crystal's lattice planes lie up to 11.6 Å apart, so each k-point near a band edge was put on a line of 12 across the zone, at right angles to those planes. As a check, the sums were repeated with lines of half as many, and with a Fourier series that is smoother from one line to the next, each time with other random shifts. That changes the given tables of Seebeck coefficients and conductivities by 2% or less, with a coefficient's size taken as at least 86 μV/K and at most 500.", "The undoped crystal's own electrons and holes change the coefficient by 10 μV/K or more up to 10¹⁸ per cm³ at 600 K and up to 10¹⁹ at 900 K, and the second set's often at heavier doping and lower temperature too. Those values, of which some even have their sign reversed, hang on the gap, and on giving electrons and holes the same relaxation time.", "The undoped values hang on the gap, and the coefficient above all on the assumption that electrons and holes have the same relaxation time. At 600 K they hold only for a perfect crystal, since a real one's defects can outnumber so few carriers. At 300 K so few carriers cross the gap that they aren't given.", "The remaining notes are on the crystal's structure and ground state.", "The crystal lies 6 meV per atom above another structure of this formula, one from the Materials Project in space group I4/mcm."]}, "run_times": {"this_property": ["r²SCAN single point, 2 runs (12 atoms): 11 s (30 k-points) and 19 s (96 k-points) on 4 vCPUs (AMD EPYC).", "r²SCAN single point with band energies (12 atoms, 60 k-points, bands at 92 k-points): 23 s on 16 vCPUs (AMD EPYC).", "r²SCAN single point with band energies, 2 runs (12 atoms, 60 k-points): 19 s (bands at 10 k-points) and 31 s (bands at 25 k-points) on 4 vCPUs (AMD EPYC).", "r²SCAN+SOC single point with band energies, 6 runs (12 atoms, 40 k-points): from 20 s (bands at 6 k-points) to 57 s (bands at 73 k-points) on 16 vCPUs (Intel Xeon), summing to 4.4 min.", "Gaussian-process model of a hybrid's correction to the bands, 3 runs: 1 to 2 s each on 4 vCPUs (AMD EPYC), summing to 5 s.", "HSE06+SOC single point with band energies, 2 runs (12 atoms, 8 k-points, light settings): 3.5 min (bands at 12 k-points) and 3.6 min (bands at 18 k-points) on 32 vCPUs (Intel Xeon).", "r²SCAN+SOC single point with band energies, 2 runs (12 atoms, 40 k-points): 48 s (bands at 85 k-points) and 3.3 min (bands at 84 k-points) on 16 vCPUs (Intel Xeon).", "BoltzTraP2, band interpolation and Boltzmann transport, 3 runs (12 atoms, 11 bands): from 10 s to 10 s (both of those: 349 irreducible k-points) on 4 vCPUs (Intel Xeon), summing to 30 s.", "BoltzTraP2, band interpolation and search for valleys (12 atoms, 11 bands, 186 irreducible k-points): 3 s on 4 vCPUs (Intel Xeon).", "Together these used 6.3 vCPU-hours."]}}